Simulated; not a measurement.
{"formula": "V7Zn", "space_group": "R-3m", "property": "electric field gradients and quadrupole couplings", "method": {"name": "r²SCAN", "program": "dft", "known_error": "In our tests on 74 crystals, none a known magnet or with a U, 83 quadrupole couplings lay typically 10% from the measured ones, but small ones can be far off, and in four salts with nearly degenerate d orbitals Fe's Mössbauer splittings were mostly 1.6 to 3 times too large."}, "notes": ["The gradients are for atoms at rest. Vzz is the tensor's principal value of largest size. A coupling is the size of eQVzz/h, for the isotope's tabulated quadrupole moment Q (Stone, IAEA, INDC(NDS)-0833, 2021). A site's number counts its element's sites in the structure's order.", "The gradients are those of the magnetic state, whose order, uneven filling of the orbitals or slight distortion can give a site a gradient or an asymmetry that the structure's symmetry forbids. Where it makes a site's atoms differ, the largest is given. An NQR line leaves out the hyperfine field of that order, which would split it."], "caution": "Some of these results are doubtful; see the notes after them.", "structure": {"cell": {"a": 8.544, "c": 10.158}, "sites": [["V", "6c", 0, 0, 0.1232], ["V", "18h", 0.163, 0.837, 0.9567], ["V", "18h", 0.1648, 0.8352, 0.2052], ["Zn", "6c", 0, 0, 0.3761]], "relaxed_in": "r²SCAN", "starting_structure": "a calculated one from the Alexandria database"}, "values": {"sites": {"V1": {"Vzz_1e21_V_per_m2": 2.04, "asymmetry": 0.0, "Vzz_axis": "along c (along its bonds to V and Zn)", "isotope": "51V", "quadrupole_coupling_size_MHz": 2.56, "highest_NQR_line_MHz": 0.549}, "V2": {"Vzz_1e21_V_per_m2": 0.93, "asymmetry": 0.47, "Vzz_axis": "at 57° to its shortest bond (to V)", "isotope": "51V", "quadrupole_coupling_size_MHz": 1.17, "highest_NQR_line_MHz": 0.244}, "V3": {"Vzz_1e21_V_per_m2": 5.14, "asymmetry": 0.39, "Vzz_axis": "at 59° to its shortest bond (to V)", "isotope": "51V", "quadrupole_coupling_size_MHz": 6.46, "highest_NQR_line_MHz": 1.36}, "Zn": {"Vzz_1e21_V_per_m2": 1.85, "asymmetry": 0.0, "isotope": "67Zn", "quadrupole_coupling_size_MHz": 5.46, "highest_NQR_line_MHz": 1.64}}}, "ground_state": {"method": "r²SCAN", "program": "dft", "energy_above_hull_meV_per_atom": 24, "magnetic_order": "ferrimagnetic", "kind_of_order_is_decided_in_this_method": false}, "notes_on_the_results": {"notes": ["By Löwdin's projections, V1's d orbitals hold 4.07 electrons, and dxy + dx²−y² − (dxz + dyz)/2 − dz² is +0.08, with z along the axis of Vzz; V2's d orbitals hold 4.03 electrons, and dxy + dx²−y² − (dxz + dyz)/2 − dz² is +0.05, with z along the axis of Vzz; V3's d orbitals hold 4.08 electrons, and dxy + dx²−y² − (dxz + dyz)/2 − dz² is +0.08, with z along the axis of Vzz. These counts move charge from anions to cations, so they compare only between sites with like neighbours, and to about 0.03 electron. A positive imbalance makes Vzz more positive, but uneven p orbitals, which aren't counted, often outweigh it.", "At Zn, a coarser mesh of k-points may change the gradient by up to a quarter, or by 0.04 × 10²¹ V/m² where it is small.", "The remaining notes are on the crystal's structure and ground state.", "The magnetic order is undecided, since the lowest states are too close to rank with confidence. DFT often gives a metal weak moments that the real one lacks, so this one's may not be real."]}, "run_times": {"this_property": ["r²SCAN single point with electric field gradients, 2 runs (16 atoms, spin-polarised): 58 s (500 k-points) and 87 s (1,024 k-points) on 16 vCPUs (AMD EPYC).", "r²SCAN single point (16 atoms, 432 k-points, spin-polarised): 58 s on 16 vCPUs (AMD EPYC).", "Together these used 54 vCPU-minutes."]}}